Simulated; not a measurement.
{"formula": "C6H6N2OS2", "space_group": "P2_1", "property": "electric field gradients and quadrupole couplings", "method": {"name": "r²SCAN+rVV10", "program": "dft", "known_error": "In our tests on 74 crystals, 83 quadrupole couplings of various elements lay typically 10% from the measured ones, and within 25% four times in five, though small ones can be far off."}, "notes": ["The gradients are for atoms at rest. Vzz is the tensor's principal value of largest size. A coupling is the size of eQVzz/h, for the isotope's tabulated quadrupole moment Q (Stone, IAEA, INDC(NDS)-0833, 2021). A site's number counts its element's sites in the structure's order.", "Our tests had no ²H, and no ¹⁴N in a molecule. Where water or a CH₃, NH₃ or NH₄ group turns, a measured coupling is an average, and can be far smaller."], "caution": "Some of these results are doubtful; see the notes after them.", "values": {"sites": {"C1": {"Vzz_1e21_V_per_m2": 1.89, "asymmetry": 0.43}, "C2": {"Vzz_1e21_V_per_m2": 3.42, "asymmetry": 0.09}, "C3": {"Vzz_1e21_V_per_m2": -2.68, "asymmetry": 0.98}, "C4": {"Vzz_1e21_V_per_m2": 2.26, "asymmetry": 0.09}, "C5": {"Vzz_1e21_V_per_m2": 1.9, "asymmetry": 0.84}, "C6": {"Vzz_1e21_V_per_m2": 3.3, "asymmetry": 0.24}, "H1": {"Vzz_1e21_V_per_m2": 2.83, "asymmetry": 0.09, "isotope": "2H", "quadrupole_coupling_size_MHz": 0.195, "highest_NQR_line_MHz": 0.151}, "H2": {"Vzz_1e21_V_per_m2": 2.84, "asymmetry": 0.06, "isotope": "2H", "quadrupole_coupling_size_MHz": 0.196, "highest_NQR_line_MHz": 0.15}, "H3": {"Vzz_1e21_V_per_m2": 3.18, "asymmetry": 0.18, "isotope": "2H", "quadrupole_coupling_size_MHz": 0.22, "highest_NQR_line_MHz": 0.175}, "H4": {"Vzz_1e21_V_per_m2": 3.44, "asymmetry": 0.16, "isotope": "2H", "quadrupole_coupling_size_MHz": 0.238, "highest_NQR_line_MHz": 0.188}, "H5": {"Vzz_1e21_V_per_m2": 2.9, "asymmetry": 0.06, "isotope": "2H", "quadrupole_coupling_size_MHz": 0.201, "highest_NQR_line_MHz": 0.154}, "H6": {"Vzz_1e21_V_per_m2": 2.84, "asymmetry": 0.05, "isotope": "2H", "quadrupole_coupling_size_MHz": 0.196, "highest_NQR_line_MHz": 0.15}, "O": {"Vzz_1e21_V_per_m2": 9.57, "asymmetry": 0.98, "isotope": "17O", "quadrupole_coupling_size_MHz": 5.92, "highest_NQR_line_MHz": 1.57}, "N1": {"Vzz_1e21_V_per_m2": -7.8, "asymmetry": 0.34, "Vzz_axis": "at 78° to the line to its nearest atom, an H", "isotope": "14N", "quadrupole_coupling_size_MHz": 3.85, "highest_NQR_line_MHz": 3.22}, "N2": {"Vzz_1e21_V_per_m2": -7.26, "asymmetry": 0.26, "Vzz_axis": "at 58° to its shortest bond (to S)", "isotope": "14N", "quadrupole_coupling_size_MHz": 3.59, "highest_NQR_line_MHz": 2.92}, "S1": {"Vzz_1e21_V_per_m2": 11.6, "asymmetry": 0.85, "isotope": "33S", "quadrupole_coupling_size_MHz": 19.4, "highest_NQR_line_MHz": 10.8}, "S2": {"Vzz_1e21_V_per_m2": 23.4, "asymmetry": 1.0, "isotope": "33S", "quadrupole_coupling_size_MHz": 39.3, "highest_NQR_line_MHz": 22.7}}}, "structure": {"cell": {"a": 9.008, "b": 4.686, "c": 10.003, "beta": 116.41}, "sites": [["C", "2a", 0.0737, 0, 0.2836], ["C", "2a", 0.1101, 0.9271, 0.4289], ["C", "2a", 0.1596, 0.8737, 0.2111], ["C", "2a", 0.2316, 0.7253, 0.5071], ["C", "2a", 0.2817, 0.6679, 0.2909], ["C", "2a", 0.3164, 0.5957, 0.4372], ["H", "2a", 0.0208, 0.6585, 0.7757], ["H", "2a", 0.0427, 0.03, 0.4824], ["H", "2a", 0.0502, 0.1238, 0.0269], ["H", "2a", 0.2049, 0.9112, 0.0277], ["H", "2a", 0.2608, 0.6709, 0.6213], ["H", "2a", 0.4111, 0.4375, 0.4958], ["O", "2a", 0.3157, 0.9185, 0.8849], ["N", "2a", 0.1185, 0.9423, 0.0652], ["N", "2a", 0.4721, 0.2363, 0.7796], ["S", "2a", 0.3322, 0.2005, 0.826], ["S", "2a", 0.3903, 0.4882, 0.207]], "relaxed_in": "r²SCAN+rVV10", "starting_structure": "a measured one from the Crystallography Open Database"}, "ground_state": {"method": "r²SCAN+rVV10", "program": "dft", "energy_above_hull_meV_per_atom": 271, "magnetic_order": "none"}, "notes_on_the_results": {"notes": ["By Löwdin's projections, N1's p orbital along the axis of Vzz holds 1.69 electrons, and the two across it 1.28 each on average; N2's p orbital along the axis of Vzz holds 1.59 electrons, and the two across it 1.23 each on average. These counts move charge from anions to cations, so they compare only between sites with like neighbours, and to about 0.03 electron. In our tests such counts followed large changes of a gradient, but not always those of about 10%.", "Where the asymmetry is near 1, Vzz's sign and axis say little.", "The remaining notes are on the crystal's structure and ground state.", "Its volume ends 6% smaller than in the measured structure from which it began. The calculation leaves out thermal and zero-point expansion.", "In our tests on crystals of molecules, so narrow a gap in r²SCAN+rVV10 was typically 25 to 40% narrower than HSE06's, which may itself be too narrow."]}, "run_times": {"this_property": ["r²SCAN+rVV10 single point with electric field gradients (34 atoms, 112 k-points): 16 s on 16 vCPUs (AMD EPYC).", "r²SCAN+rVV10 single point (34 atoms, 112 k-points): 25 s on 16 vCPUs (AMD EPYC).", "Together these used 11 vCPU-minutes."]}}